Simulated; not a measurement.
{"formula": "KBaBP2O8", "space_group": "Cc", "property": "effective masses", "method": {"name": "r²SCAN without spin–orbit coupling or phonons, as the bare bands' conductivity masses, averaged over each edge's carriers at 300 K", "program": "The DFT code and BoltzTraP2 26.3.1", "known_error": "We have no test on bands as narrow as its holes', whose masses depend strongly on the functional, and whose real carriers often hop as small polarons, while in our tests the electrons' masses of 12 semiconductors were 8% off HSE06's."}, "notes": ["A carrier's mass is the harmonic mean over directions.", "The distance to the next band is the least at one k-point, among the states within 0.1 eV of the edge.", "A density-of-states mass gives the effective density of states at 300 K, and can lie under the conductivity mass where a band isn't parabolic.", "Values are capped at 50 mₑ. A heavier mass is only rough, and the interpolation's noise can make it far too light.", "Coordinates of k are in the reciprocal axes of the conventional cell.", "The remaining notes are on the crystal's structure and ground state.", "The gap in r²SCAN is typically 20 to 30% too narrow, by our tests."], "structure": {"cell": {"a": 10.176, "b": 10.166, "c": 8.723, "beta": 124.07}, "sites": [["K", "4a", 0, 0.0733, 0], ["Ba", "4a", 0.1139, 0.3105, 0.4979], ["B", "4a", 0.4274, 0.1347, 0.2452], ["P", "4a", 0.2492, 0.3273, 0.9907], ["P", "4a", 0.3549, 0.0711, 0.4993], ["O", "4a", 0.0708, 0.2856, 0.8494], ["O", "4a", 0.1784, 0.0617, 0.4087], ["O", "4a", 0.2659, 0.4653, 0.0623], ["O", "4a", 0.2946, 0.2252, 0.1486], ["O", "4a", 0.3382, 0.3037, 0.9003], ["O", "4a", 0.4003, 0.0469, 0.3561], ["O", "4a", 0.4237, 0.1979, 0.6072], ["O", "4a", 0.4491, 0.0511, 0.1248]], "relaxed_in": "r²SCAN", "starting_structure": "a calculated one from the Materials Project"}, "values": {"electron_mass_mₑ": 0.57, "electron_masses_by_direction_mₑ": {"at 14° from c": 0.54, "across that direction": 0.59}, "electron_density_of_states_mass_mₑ": 0.57, "effective_density_of_conduction_states_at_300_K_per_cm3": 1.1e+19, "conduction_bottom_at": "Γ", "distance_to_the_next_conduction_band_eV": 1.07, "hole_mass_mₑ": 47, "hole_masses_by_direction_mₑ": {"along b": 26, "at 16° from a": "over 50", "at 16° from the normal to the ab plane": "over 50"}, "hole_density_of_states_mass_mₑ": 27, "effective_density_of_valence_states_at_300_K_per_cm3": 3.6e+21, "valence_top_at": "zone-boundary point k = (0.5, 0.5, −0.5)", "distance_to_the_next_valence_band_eV": 0.0}, "ground_state": {"method": "r²SCAN", "program": "dft", "energy_above_hull_meV_per_atom": 0, "magnetic_order": "none"}, "notes_on_the_results": {"notes": ["Holes, whose edge lies at the zone-boundary point k = (0.5, 0.5, −0.5): 26.5 mₑ along b, 55 at 16° from a and 120 at 16° from the normal to the ab plane, with a harmonic mean of 46.7. Their density-of-states mass, with all bands and valleys, is 27.4 mₑ. At the edge's own wavevector, the next band lies 0.05 eV lower. Among the states within 0.1 eV of the edge, that vertical distance falls to zero."]}, "run_times": {"this_property": ["r²SCAN single point with band energies, 5 runs (26 atoms, 32 k-points): from 31 s (bands at 218 k-points) to 2.6 min (bands at 320 k-points) on 16 vCPUs, summing to 4.9 min.", "r²SCAN single point with band energies (26 atoms, 32 k-points, bands at 1 k-point): 33 s on 4 vCPUs (Intel Xeon).", "BoltzTraP2, band interpolation and Boltzmann transport (26 atoms, 9 bands, 484 irreducible k-points): 5 s on 4 vCPUs (Intel Xeon).", "Together these used 81 vCPU-minutes."]}}